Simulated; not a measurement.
{"formula": "Fe2GeO5", "space_group": "P-1", "property": "electronic permittivity and Born charges", "method": {"name": "HSE06 perturbation theory, with the ions held, on the structure from r²SCAN+U (U = 2.5 eV on Fe), in its magnetic order", "program": "dft", "known_error": "In our tests of HSE06 on 15 magnetic insulators, beside four in which it gave no value or didn't finish, the electronic permittivity was typically 6% from the measured one, and no crystal's mean error was much over 10%, except in two compounds of Eu, whose values were 20 and 51% too high."}, "notes": ["The indices and the reflectance, at normal incidence, hold well below the gap and above the vibrations, and the polarisability is by Clausius and Mossotti's relation. A single permittivity is a mean over directions, and the single index and the reflectance follow from the mean electronic permittivity. The principal indices are listed lowest first, and the birefringence is their spread.", "Tensors have x along a and y in the plane of a and b, and a Born tensor is that of the atom at its site's listed position, with a row for each direction of the field. An element's sites are numbered in the structure's order.", "The structure's stability wasn't tested in HSE06.", "The remaining notes are on the crystal's structure and ground state.", "In our tests on oxides, the gap in r²SCAN with a U missed measured ones by 0.5 eV on average, and was about as often too wide as too narrow.", "r²SCAN+U can choose the wrong magnetic order, or give one to a crystal that really has none."], "caution": "The crystal's structure or ground state is in some doubt; see the notes after the results.", "values": {"electronic_permittivity": 4.49, "refractive_index": 2.12, "principal_refractive_indices": [2.073, 2.103, 2.177], "birefringence": 0.105, "reflectance_below_the_gap": 0.129, "electronic_polarisability_Å3_per_formula_unit": 11.4, "electronic_permittivity_tensor": [[4.63, -0.05, -0.14], [-0.05, 4.32, 0.07], [-0.14, 0.07, 4.51]], "born_charges_e": [{"site": "Fe1", "mean": 3.63, "tensor": [[3.97, -0.07, -0.12], [-0.21, 3.34, 0.02], [-0.76, 0.04, 3.56]]}, {"site": "Fe2", "mean": 3.73, "tensor": [[3.86, -0.09, -0.65], [-0.09, 3.48, -0.05], [-0.59, -0.1, 3.85]]}, {"site": "Fe3", "mean": 3.66, "tensor": [[3.8, -0.24, -0.49], [-0.16, 3.45, 0.27], [-0.35, 0.36, 3.73]]}, {"site": "Fe4", "mean": 3.86, "tensor": [[4.56, 0.07, 0.24], [0.17, 3.14, 0.18], [0.77, 0.17, 3.86]]}, {"site": "Ge1", "mean": 3.91, "tensor": [[3.65, 0.29, 0.07], [0.02, 4.0, -0.63], [0.01, 0.27, 4.09]]}, {"site": "Ge2", "mean": 3.91, "tensor": [[3.63, -0.23, 0.17], [-0.03, 4.15, 0.68], [0.09, -0.26, 3.95]]}, {"site": "O1", "mean": -2.14, "tensor": [[-2.49, 0.38, -0.62], [0.4, -1.65, -0.14], [-0.57, -0.3, -2.3]]}, {"site": "O2", "mean": -2.19, "tensor": [[-2.48, -0.67, -0.29], [-0.75, -1.69, -0.28], [-0.24, -0.08, -2.38]]}, {"site": "O3", "mean": -2.38, "tensor": [[-2.76, 0.54, 0.08], [0.48, -2.16, 0.21], [0.08, 0.26, -2.22]]}, {"site": "O4", "mean": -2.24, "tensor": [[-1.58, -0.42, 0.3], [-0.35, -2.65, -0.62], [0.28, -0.7, -2.5]]}, {"site": "O5", "mean": -2.33, "tensor": [[-2.37, 0.11, -0.03], [0.14, -3.37, -0.2], [-0.01, 0.03, -1.26]]}, {"site": "O6", "mean": -2.32, "tensor": [[-2.36, -0.09, 0.05], [-0.1, -2.63, 1.11], [0.07, 0.84, -1.97]]}, {"site": "O7", "mean": -2.4, "tensor": [[-2.81, -0.39, 0.33], [-0.34, -2.31, -0.15], [0.36, -0.17, -2.09]]}, {"site": "O8", "mean": -2.26, "tensor": [[-1.62, 0.49, 0.01], [0.47, -1.94, 0.17], [0.06, 0.22, -3.22]]}, {"site": "O9", "mean": -2.21, "tensor": [[-2.51, -0.38, 0.63], [-0.38, -1.58, -0.22], [0.55, -0.41, -2.54]]}, {"site": "O10", "mean": -2.22, "tensor": [[-2.5, 0.69, 0.33], [0.71, -1.59, -0.34], [0.24, -0.18, -2.58]]}]}, "structure": {"cell": {"a": 5.939, "b": 7.556, "c": 8.384, "alpha": 74.11, "beta": 90.43, "gamma": 78.92}, "sites": [["Fe", "2i", 0.0402, 0.3327, 0.2962], ["Fe", "2i", 0.1348, 0.905, 0.3827], ["Fe", "2i", 0.3308, 0.1131, 0.0795], ["Fe", "2i", 0.4503, 0.7049, 0.6984], ["Ge", "2i", 0.2101, 0.7035, 0.0626], ["Ge", "2i", 0.3163, 0.2889, 0.6662], ["O", "2i", 0.0337, 0.2948, 0.0566], ["O", "2i", 0.0706, 0.2827, 0.5522], ["O", "2i", 0.1378, 0.8775, 0.6301], ["O", "2i", 0.1632, 0.8949, 0.1497], ["O", "2i", 0.2614, 0.4982, 0.7281], ["O", "2i", 0.2591, 0.5014, 0.235], ["O", "2i", 0.3168, 0.1251, 0.3139], ["O", "2i", 0.3733, 0.1047, 0.8519], ["O", "2i", 0.4419, 0.7148, 0.9345], ["O", "2i", 0.4465, 0.7281, 0.4558]], "relaxed_in": "r²SCAN+U (U = 2.5 eV on Fe)", "starting_structure": "a calculated one from the Materials Cloud three-dimensional crystals database, as copied in the data set Massive Atomic Diversity"}, "ground_state": {"method": "r²SCAN+U", "program": "dft", "energy_above_hull_meV_per_atom": 28, "magnetic_order": "ferrimagnetic"}, "notes_on_the_results": {"notes": ["The remaining notes are on the crystal's structure and ground state.", "Its opposed Fe moments are equal, as in an antiferromagnet, and it counts as ferrimagnetic only because no symmetry relates their sites.", "In rougher runs, whose k-points may differ, another magnetic order lies only 2.0 meV per Fe above the one that is given, and has a gap in r²SCAN+U that is about 0.3 eV wider."]}, "run_times": {"this_property": ["HSE06 single point (32 atoms, 12 k-points, spin-polarised): 44 s on 16 vCPUs (AMD EPYC).", "HSE06 DFPT permittivity and Born charges with their ground state (32 atoms, 12 k-points, spin-polarised): 18 min on 32 vCPUs (Intel Xeon).", "Together these used 10 vCPU-hours."]}}